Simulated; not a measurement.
{"formula": "Cs2AgBiBr6", "space_group": "Fm-3m", "property": "the band gap in the modified Becke–Johnson potential, a semilocal stand-in for a hybrid", "method": {"name": "the mBJ potential, starting from the crystal as relaxed in r²SCAN+rVV10", "program": "VASP 6.6.1", "run_in": "mBJ", "in_general": "Tran and Blaha's potential (2009) is made for gaps. It is self-consistent on the ground state's structure and magnetic order, without spin–orbit coupling. In our tests against measured gaps, it erred by 0.2 eV without bias for 29 common s–p semiconductors, where r²SCAN was 0.55 too low. mBJ averaged 0.7 too low for wide-gap insulators, 0.4 for empty d shells and 1.3 for copper(I). Open d shells can be far off. VASP gives the potential and its levels, and our own scripts find the band edges.", "caveats": ["The authors of mBJ fitted its two parameters to the measured band gaps of 23 solids, and this crystal may have been among them."]}, "structure": {"cell": {"a": 11.236}, "sites": [["Cs", "8c", 0.25, 0.25, 0.25], ["Ag", "4a", 0, 0, 0], ["Bi", "4b", 0.5, 0.5, 0.5], ["Br", "24e", 0.2472, 0, 0]], "relaxed_in": "r²SCAN+rVV10", "starting_structure": "a calculated one from the Materials Project"}, "values": {"band_gap_in_mBJ_in_eV": 2.17, "excess_of_the_least_direct_gap_over_the_band_gap_in_mBJ_in_eV": 0.95}, "notes_on_the_results": {"notes": ["Band gap in mBJ, by VASP, on the structure that r²SCAN+rVV10 gave: 2.17 eV, indirect, from X to L. The least direct gap is 3.12 eV, at a point near k = (0.78, 0.44, 0.22). Here k is in the reciprocal axes of the conventional cell.", "The potential's strength c, which follows from the cell's mean of |∇ρ|/ρ, is 1.32. Becke and Johnson's own potential has c = 1.", "Band gap in r²SCAN+rVV10 itself, by our DFT code in the ground state: 1.60 eV, indirect, from X to L."]}, "run_times": {"this_calculation": ["VASP, mBJ ground state and band-edge search (10 atoms, 3×3×3 k-mesh): 13 min on 16 vCPUs (Intel Xeon)."]}}